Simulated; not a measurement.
{"formula": "ErB2C2", "space_group": "P4/mbm", "property": "surface energy and work function", "of": {"face": "(1 0 0)", "terminations": ["Er, with B at 0.72 Å beneath it as cut", "B, with C at 0.14 Å beneath it as cut"]}, "method": {"name": "r²SCAN on a slab", "program": "our DFT code", "known_error": "In our r²SCAN tests, work functions were 0.2 eV too low on average and up to 0.7 (37 faces of 16 crystals), and five elements' mean surface energies within 21% of measurement; compounds' are untested."}, "notes": ["The surface stress is rough: in our test on one face of a metal, it went from 0.8 to 1.9 N/m with the mesh and the thickness.", "The cut breaks 21.5 Er–B (2.71 Å), 21.5 Er–C (2.65 Å), 10.7 B–C (1.59 Å) and 5.4 B–B (2.05 Å) bonds per nm², for the two new faces together.", "The slab's two sides differ, so its energy and stress are their means, and any pair of numbers is in the order of the terminations.", "The slab is bare and stoichiometric. A learned potential (PET-OMat) chose its cut and starting positions, from which r²SCAN relaxed it, with its middle held. A reconstruction may have been missed, and no other thickness was tried.", "The remaining notes are on the crystal's structure and ground state.", "Er is calculated as trivalent, with its 4f electrons held in the core, so their moment and levels are left out. Its PAW file is pslibrary's, regenerated with an added f projector that was set by agreement with VASP."], "caution": "Some of these results are doubtful; see the notes after them.", "values": {"mean_surface_energy_J_per_m2": 2.49, "work_function_eV": [2.89, 5.85], "mean_tensile_surface_stress_averaged_over_directions_N_per_m": 0.1, "outer_atoms_move_out_from_slab_middle_A": [{"Er": -0.18}, {"B": -0.22}]}, "structure": {"cell": {"a": 5.317, "c": 3.503}, "sites": [["Er", "2a", 0, 0, 0], ["B", "4h", 0.136, 0.636, 0.5], ["C", "4h", 0.3375, 0.8375, 0.5]], "relaxed_in": "r²SCAN", "starting_structure": "a measured one from the Crystallography Open Database", "slab": {"atoms": 30, "thickness_A": 15.9, "surface_cell": {"a": 3.5, "b": 5.32, "gamma": 90.0}}}, "ground_state": {"method": "r²SCAN", "program": "our DFT code", "energy_above_hull_meV_per_atom": 0, "magnetic_order_without_4f_moments": "none"}, "notes_on_the_results": {"notes": ["The final run, on a finer mesh than the relaxation's, leaves forces of up to 0.08 eV/Å, so the moves are rough.", "Another cut of this face gives 2.39 J/m²."]}, "run_times": {"this_property": ["The learned potential PET-OMat, first guess at the structure, which DFT may not use (10 atoms): 9 s on 4 vCPUs (AMD EPYC).", "The learned potential PET-OMat, screening and relaxations of candidate slabs, 3 runs (at most 112 atoms): from 90 s (1 face) to 5.7 min (12 faces) on 16 vCPUs (AMD EPYC), summing to 9.1 min.", "Our DFT code, r²SCAN relaxation in a fixed cell, 6 runs (cell with vacuum): from 16 s (30 atoms, 49 k-points, 5 steps) to 2.8 min (80 atoms, 24 k-points, 8 steps) on 16 vCPUs (Intel Xeon), summing to 6.8 min.", "Our DFT code, r²SCAN single point, 12 runs: from 6 s (10 atoms, 2,299 k-points) to 2.6 min (80 atoms, 54 k-points, cell with vacuum) on 16 vCPUs, summing to 9.8 min.", "Together these used 6.9 vCPU-hours.", "These runs were for 6 cuts of its faces together."]}}